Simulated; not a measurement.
{"formula": "Hf12ZrN7", "space_group": "R-3", "property": "vacancy", "of": {"defect": "Hf vacancy", "site": ["Hf", "18f", 0.0532, 0.8782, 0.3307], "charge": 0}, "method": {"name": "r²SCAN supercell, relaxed in a fixed cell", "program": "dft", "known_error": "In 25 pure metals the vacancy's energy was 0.3 eV from the measured one on average and up to 1.1 eV off; no alloy or metallic compound was checked, and of magnetic compounds only two oxides, whose O vacancies were 0.3 and 0.9 eV too high."}, "notes": ["It is in a supercell of 80 atoms that repeats every 11.5 Å.", "In the compound the chemical potential of Hf is at most its element's, and wherever it is lower, the vacancy costs less by as much.", "An element's sites are numbered in the order in which the structure lists them.", "The values leave out spin–orbit coupling."], "values": {"formation_energy_with_its_atom_put_in_its_element_eV": 2.88, "the_same_with_no_atom_moved_eV": 3.37, "element_as": "hcp Hf (space group P6_3/mmc)", "change_of_net_moment_muB": 0.0}, "structure": {"cell": {"a": 11.523, "c": 7.895}, "sites": [["Hf", "18f", 0.0265, 0.4379, 0.6624], ["Hf", "18f", 0.0532, 0.8782, 0.3307], ["Zr", "3a", 0, 0, 0], ["N", "3b", 0, 0, 0.5], ["N", "18f", 0.0522, 0.872, 0.8316]], "relaxed_in": "r²SCAN", "starting_structure": "a calculated one from the Alexandria database"}, "ground_state": {"method": "r²SCAN", "program": "dft", "energy_above_hull_meV_per_atom": 94, "magnetic_order": "none"}, "notes_on_the_results": {"notes": ["Of the sites that DFT relaxed, the cheapest is Hf2.", "Relaxing moves the nearest atoms: 3 N by 0.06 Å outwards.", "A learned potential (PET-OMat) gave DFT its first guesses, and found no other low minimum by pushing the atoms around this vacancy. Also relaxed: Hf1, at the same energy (its largest move is N's 0.09 Å)."]}, "run_times": {"this_property": ["The learned potential PET-OMat, relaxations of a supercell with a vacancy (79 atoms, 2 defect positions): 30 s on 16 vCPUs (AMD EPYC).", "r²SCAN relaxation in a fixed cell, 3 runs (16 k-points): from 96 s (80 atoms, 4 steps) to 2.8 min (79 atoms, 5 steps) on 16 vCPUs (AMD EPYC), summing to 6.3 min.", "r²SCAN single point, 8 runs (79 atoms): from 90 s (16 k-points) to 21 min (5×5×5 k-mesh) on 16 vCPUs, summing to 48 min.", "r²SCAN single point, 2 runs (20 atoms): 11 s (4×4×4 k-mesh) and 2.1 min (500 k-points) on 4 vCPUs (Intel Xeon).", "Together these used 15 vCPU-hours.", "Its runs, timed or not, include those on the perfect crystal, but not any shared ones behind its element's energy."]}}